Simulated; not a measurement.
{"formula": "Ag2GeO3", "space_group": "P2_12_12_1", "property": "second-order optical susceptibility", "method": {"name": "r²SCAN perturbation theory to third order, for the electrons at low frequency with the ions held", "program": "The DFT code, with our own scripts for the figures over directions", "known_error": "The error of these figures isn't known, since our tests against measurement counted no such run."}, "notes": ["The response has local fields but no excitons, and keeps r²SCAN's own gap, which is about 0.4 eV on its k-mesh, though a mesh can miss the band edges.", "The remaining notes are on the crystal's structure and ground state.", "r²SCAN puts Cu's and Ag's filled d levels too high, so such a compound's gap is typically 0.8 to 1.5 eV too narrow, and can close."], "caution": "Some of these results are doubtful; see the notes after them.", "values": {"powder_d_pm_per_V": null, "largest_d_with_pump_and_harmonic_polarised_alike_pm_per_V": null}, "structure": {"cell": {"a": 4.655, "b": 6.985, "c": 10.569}, "sites": [["Ag", "4a", 0.0174, 0.1039, 0.2729], ["Ag", "4a", 0.0905, 0.1292, 0.6245], ["Ge", "4a", 0.019, 0.6319, 0.5646], ["O", "4a", 0.1516, 0.9154, 0.959], ["O", "4a", 0.1945, 0.6436, 0.7107], ["O", "4a", 0.2279, 0.3282, 0.9404]], "relaxed_in": "r²SCAN", "starting_structure": "a calculated one from the Materials Project"}, "ground_state": {"method": "r²SCAN", "program": "dft", "energy_above_hull_meV_per_atom": 15, "magnetic_order": "none"}, "notes_on_the_results": {"notes": ["This run failed a check, so its figures are only in these notes, as calculated, and aren't given as values. In r²SCAN the least direct gap is only 0.51 eV, under our limit of 0.7 eV, below which a response of third order depends strongly on the gap, and may not be converged.", "d = χ⁽²⁾/2 in pm/V, with x, y and z along a, b and c: d₁₄ = −2.68, and symmetry gives the rest.", "Kurtz and Perry's root mean square over orientations, as for a powder, is 2.26 pm/V. With the pump and its harmonic polarised alike, d reaches 3.09 pm/V, at θ = 55° from z and φ = 45° from x.", "The electrons' refractive index at low frequency is 2.290 for light polarised along a, 2.395 along b and 2.260 along c. Miller's ratio, the powder's d over the cube of the mean susceptibility of 4.36, is 0.027 pm/V."]}, "run_times": {"this_property": ["r²SCAN DFPT Raman tensors and χ⁽²⁾ with their ground state (24 atoms, 60 k-points, 480-point k-mesh for the density and further k-points of its own for the field's response): 74 min on 16 vCPUs (AMD EPYC)."]}}